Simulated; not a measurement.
{"fragment": "Al(C2H5)3", "formula": "AlC6H15", "covered_by": "iPr-amd*, 2 in the cell, or 1.1 a nm²", "abbreviations": {"iPr-amd": "N,N'-diisopropylacetamidinate, C8H17N2"}, "face": "θ-CuAl₂(001)", "about": "Part of a network of reactions for the thermal atomic layer deposition of CuAl2 on itself. The slab was cut from the crystal at rev-vdW-DF2's lattice (a = 6.044, c = 4.870 Å), and is 7.1 Å thick, with its lowest 55% of atoms held and Al outermost. In rev-vdW-DF2 it had the lowest surface energy of 29 endings of 9 low-index faces that aren't polar, each in its smallest cell, at chemical potentials midway between those of the film's equilibria with its two neighbouring solids. In rev-vdW-DF2's tests of this slab with Cl, CO and an adatom, a finer k-mesh than the energies' moved an energy of adsorption by up to 0.07 eV (5.8%), a wider cell (where the site was the same) by 0.02 eV (1.8%), and more held layers by 0.10 eV (8.0%), where the percentages are of those energies' mean size. The film is taken to be this form of the crystal, though it may grow in another, or be amorphous.", "method": "Plane-wave PAW DFT in our DFT code. rev-vdW-DF2 made the structures and vibrations, from starts that learned potentials proposed, and r²SCAN+rVV10, optB88-vdW and RPBE are single points on those structures. optB88-vdW is close kin to rev-vdW-DF2, so their agreement shows little. RPBE has no dispersion, so it binds large fragments too weakly, to the slab and to each other. A star marks what is adsorbed. Energies are electronic, with no zero-point energy unless they say so. PET-MAD ran with D3 dispersion. The slab is Al80Cu30, with its lowest 60 atoms held, in a cell of 1.83 nm² by 27.5 Å, with a dipole correction. Its k-mesh is 2×2 shifted for structures and 3×3 for energies, which are extrapolated from a Gaussian smearing of 0.2 eV. Each energy had a search for lower electronic states. rev-vdW-DF2's also tested for a magnet, and the other methods have spin only where it found one. In a bond or a structure the slab's atoms are marked (s) and the layer's (l), and z is from the slab's highest atom under the layer alone. Atoms count as bonded within 1.22 times the sum of their covalent radii plus 0.1 Å, and hollows of different stacking aren't told apart. Wavenumbers are with the slab held still, so by the reduced mass the stretch of a bond to one of its atoms is too low, by up to about half where that atom is much the lighter. The layer is held still too, so the stretch of a heavy atom's bond to one of its light atoms can be several times too low. The layer's copies are spectators, and whatever the equation names is added to them. Every structure has that same count, which stay whole on the slab but are arranged anew, and its energy is taken against the layer alone, as its own search arranged it, which needn't be the lowest way. What is added can squeeze the spectators into the rest of a small cell, which can cost more than on a wide face at this coverage. Only a metal atom that is added, bare or in a complex, may bond to spectators, and not if one of its ligands is their like. Any other bond to one counts as another species, and so as another step. Whether such a layer would form, or last at a process's temperature, isn't tested here.", "the_layer_alone_in_rev-vdW-DF2": {"copies_by_their_bonds": {"N to 1 Al (×2)": 2}}, "known_errors": ["Against 9 binding energies of H, O and small molecules on Ru, Rh and Ir, derived from measurements, the mean absolute error was 0.33 eV (29% of the mean size) in rev-vdW-DF2, 0.49 (43%) in r²SCAN+rVV10, 0.33 (29%) in optB88-vdW and 0.29 (25%) in RPBE. In rev-vdW-DF2, all of them were too strong. RPBE's error is mostly that of NH₃ and two alkanes, which it binds too weakly or not at all. In rev-vdW-DF2, 7 differences between them of over 0.2 eV (0.61 on average) were 25% off, and 100% had the right sign. So rev-vdW-DF2 missed our pass mark (0.2 eV and 25%, with differences under 50% off and 85% right in sign). Trends between faces are barely tested. No measured case had a halogen, a precursor or a large ligand, or was on Mo or a compound.", "In all 26 whole reactions that were checked against tabulated enthalpies (of metal halides, carbonyls and RuO₄), all four methods put the way from the gaseous precursor to the film too far uphill, by a mean 1.6 to 1.9 eV a molecule (47% to 57% of the mean size). Their spread doesn't show this error, and how it's shared among the steps is unknown.", "That check is of clean faces. Among spectators only two values were checked, water's binding among O on Ru and CO's barrier to burning among O on Rh (with 0.44 of a layer, against the measured 0.5), and the mean absolute error was 0.18 eV (20% of the mean size) in rev-vdW-DF2, 0.33 (37%) in r²SCAN+rVV10, 0.18 (21%) in optB88-vdW and 0.27 (30%) in RPBE. These are too few for a pass.", "A lower arrangement may exist. A fragment that is no step's reactant has seldom had such a start.", "Of 161 random states and tops on covered faces, a search twice as long from another seed found one lower by over 0.1 eV for 29 (18%), by 1.12 eV at most, and only a higher one for 25. It found one for 1 of the 2 that had none.", "In 14 random cases with no spin in the narrower cells, VASP's r²SCAN+rVV10 gave the saddles' heights over their two ends within 0.008 eV of this program's on average (1.0% of their mean size), and 0.04 eV at worst."], "search": "The learned potential PET-MAD relaxed 112 starts, and then 64 changes to the lowest. The starts brought the free molecule down onto the layer or into a hole in it, or took its poses from the clean face, so a lower form may lie behind a barrier. Some were set aside, as it broke up (5 starts). Another learned potential relaxed the lowest again. DFT relaxed 5 of the proposed structures.", "reaction": "Al(C2H5)3(g) → Al(C2H5)3*", "its_energy_eV": {"covered": {"rev-vdW-DF2": -1.16, "r²SCAN+rVV10": -1.28, "optB88-vdW": -1.35, "RPBE": 0.73, "range": "2.08 eV, 184% of their mean size (0.19 eV without RPBE)", "signs": "differ, but only by RPBE's"}, "clean": {"rev-vdW-DF2": -1.23, "r²SCAN+rVV10": -1.34, "optB88-vdW": -1.29, "RPBE": -0.02}}, "rise_from_the_clean_face_eV": {"rev-vdW-DF2": 0.06, "r²SCAN+rVV10": 0.06, "optB88-vdW": -0.06, "RPBE": 0.74, "range": "0.80 eV, 348% of their mean size (0.12 eV without RPBE)", "signs": "differ"}, "entrance": "PET-MAD pressed the molecule through the layer onto the slab and lifted it off in several ways, and DFT relaxed only the highest point of the lowest one or two, with the height of its centre held and springs that keep its bonds from stretching far, which can raise it. A point whose layer then moved by over 0.8 Å is passed over, so the easiest way in may be lower. It lay 6.6 Å from the slab, and at -0.25 eV against the free molecule in rev-vdW-DF2. So no clear barrier over the gas was seen, but the potential may hide one further in. The layer moved by up to 0.4 Å in that relaxation, so a point further in may lie higher.", "in_rev-vdW-DF2": {"bonded": "Al to 2 Al; C to 1 Al", "bonded_on_the_clean_face": "Al to 2 Al; C to 1 Al", "bonds_to_the_slab_Å": {"Al1–Al(s)": [2.67, 2.72], "C2–Al(s)": [2.29]}, "own_bonds_Å": {"Al1–C2": 2.16, "C2–C5": 1.53, "Al1–C9": 2.0, "C9–C12": 1.54, "Al1–C16": 2.0, "C16–C19": 1.53}, "bader_charge_e": -0.33, "bader_charges_e": {"Al1": 2.04, "C2": -0.83, "C5": 0.02, "C9": -0.62, "C12": 0.03, "C16": -0.62, "C19": 0.03}, "work_function_eV": {"the_layer_alone": 2.96, "with_it": 3.04}, "wavenumbers_cm-1": "43 58 66 73 84 94 107 116 124 140 146 159 199 205 222 261 268 325 410 464 520 575 604 608 878 890 897 925 931 946 975 982 988 1156 1160 1166 1187 1209 1210 1347 1355 1358 1366 1381 1389 1425 1429 1437 1439 1442 1451 2847 2872 2878 2888 2893 2894 2906 2920 2923 2940 2942 2954 2959 2968 2998", "to_the_nearest_spectators_Å": ["H11–H(l) 2.12", "H10–H(l) 2.28"], "structure_Å": "Al1 0.00 0.00 1.99; C2 1.95 -0.89 2.21; H3 1.82 -0.27 3.12; H4 2.97 -0.56 1.91; C5 1.98 -2.37 2.61; H6 0.98 -2.79 2.75; H7 2.55 -2.54 3.54; H8 2.47 -2.98 1.82; C9 0.16 1.82 2.80; H10 -0.71 2.43 2.48; H11 1.04 2.32 2.35; C12 0.28 1.84 4.33; H13 -0.60 1.38 4.81; H14 1.16 1.28 4.68; H15 0.38 2.86 4.74; C16 -1.23 -1.23 2.97; H17 -0.75 -1.43 3.95; H18 -1.33 -2.22 2.49; C19 -2.62 -0.63 3.19; H20 -3.16 -0.51 2.24; H21 -2.57 0.38 3.65; H22 -3.26 -1.25 3.85; Al(s) -0.87 0.41 -0.51; Al(s) 1.73 -0.53 -0.04; H(l) 1.79 4.28 2.72; H(l) -1.83 4.19 3.38"}, "notes": ["Some of the clean face's values are from a cell of another width."], "notes_on_the_results": {"doubts": ["Al(C2H5)3*, with the layer, moves an atom of the slab by about 0.83 Å, so it doesn't simply lie on the face as that was cut."]}, "run_times": ["a search for a fragment's layers with the learned potential PET-MAD (245 atoms): 4,345 s on 16 vCPUs (AMD EPYC).", "anneals by molecular dynamics, and relaxations with a learned potential, and not DFT (164 atoms): 120 s on one shared H100.", "relaxations with a learned potential, and not DFT, 2 runs (164 to 186 atoms): 2 s each on one shared H100.", "rev-vdW-DF2 relaxation of a slab in our DFT code, 10 runs (164 to 186 atoms): 231 to 1,137 s each on 16 vCPUs (AMD EPYC, Intel Xeon).", "rev-vdW-DF2 single point on a slab in our DFT code, with a search for lower electronic states, 5 runs (164 to 186 atoms): 65 to 797 s each on 16 vCPUs (AMD EPYC, Intel Xeon).", "a search for a fragment's poses with the learned potential PET-MAD (132 atoms): 2,181 s on 16 vCPUs (AMD EPYC).", "a search for a fragment's poses among spectators with the learned potential PET-MAD (186 atoms): 3,101 s on 16 vCPUs (AMD EPYC).", "r²SCAN+rVV10 single point on a slab in our DFT code, with a search for lower electronic states, 4 runs (164 to 186 atoms): 259 to 686 s each on 16 vCPUs (AMD EPYC, Intel Xeon).", "optB88-vdW single point on a slab in our DFT code, with a search for lower electronic states, 4 runs (164 to 186 atoms): 102 to 202 s each on 16 vCPUs (AMD EPYC, Intel Xeon).", "RPBE single point on a slab in our DFT code, with a search for lower electronic states, 4 runs (164 to 186 atoms): 84 to 108 s each on 16 vCPUs (AMD EPYC).", "rev-vdW-DF2 force constants of an adsorbate by finite differences in our DFT code, 4 runs (186 atoms): 1,044 to 2,906 s each on 16 vCPUs (Intel Xeon).", "rev-vdW-DF2 relaxation with a molecule's height held in our DFT code, with the learned potential PET-MAD choosing the steps, 2 runs (186 atoms): 179 to 365 s each on 16 vCPUs (AMD EPYC, Intel Xeon).", "a run of our DFT code that needed more memory (186 atoms): 246 s on 16 vCPUs (AMD EPYC).", "rev-vdW-DF2 single point on a slab in our DFT code, with a search for lower electronic states (186 atoms): 163 s on 32 vCPUs (AMD EPYC)."]}